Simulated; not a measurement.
{"formula": "MgAlF5", "space_group": "C2/c", "property": "Bader charges", "method": {"name": "r²SCAN, with Bader's analysis of the density", "program": "our DFT code", "known_error": "In our tests on over 100 crystals, our DFT code's and VASP's mean charges of an element differed by 0.01 e in the median, and by about 0.3 e at most, in perchlorates, where our DFT code's match a calculation with all the electrons."}, "notes": ["A Bader charge is not an oxidation state: in a salt it's usually smaller, and in an alloy it also counts how the atoms share the space.", "Our own script averages the atoms' charges, and gives any maximum of the density on a bond between two like atoms of a non-metal or metalloid to those atoms.", "The remaining notes are on the crystal's structure and ground state.", "The gap of a halide in r²SCAN is typically 25 to 35% too narrow, by our tests."], "values": {"mean_charges_e": {"Mg": 1.81, "Al": 2.65, "F": -0.89}, "mean_basin_volumes_Å3": {"Mg": 4.7, "Al": 3.0, "F": 13.8}}, "structure": {"cell": {"a": 8.145, "b": 5.945, "c": 7.04, "beta": 115.81}, "sites": [["Mg", "4e", 0, 0.4695, 0.25], ["Al", "4a", 0, 0, 0], ["F", "4e", 0, 0.0863, 0.25], ["F", "8f", 0.0193, 0.296, 0.9636], ["F", "8f", 0.2399, 0.0325, 0.6273]], "relaxed_in": "r²SCAN", "starting_structure": "a calculated one from the Open Quantum Materials Database"}, "ground_state": {"method": "r²SCAN", "program": "our DFT code", "energy_above_hull_meV_per_atom": 38, "magnetic_order": "none"}, "run_times": {"this_property": ["Our DFT code, r²SCAN single point with Bader charges (14 atoms, 264 k-points): 14 s on 4 vCPUs (AMD EPYC)."]}}